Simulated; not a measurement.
{"material": "amorphous Si₃₂Se₆₈", "family": "selector and phase-change alloys", "design": {"base": "Se", "second": "Si", "second_percent": 32, "third": null, "third_percent": 0, "fourth": null, "fourth_percent": 0}, "nominal_atomic_percent": {"Se": 68.0, "Si": 32.0}, "method": "One cell of this glass, which learned potentials quenched from the melt and DFT then relaxed. One cell's values scatter about the glass's. The melts were cooled under a load, which was chosen to bring six trial glasses near their measured densities. So fast a quench leaves more disorder than a real glass has, and the composition may really crystallise or unmix. VASP then calculated the cells in r²SCAN+rVV10 at one k-point, without spin. A cell counts as relaxed if no force is over 0.15 eV/Å. A learned potential proposes how the ions follow a strain or a field, and directions in which it slides are pinned. That can leave one cell's modulus a fifth too high. The moduli are Voigt's averages, an upper bound. Neighbours are counted within 0.4 Å of the sum of their covalent radii but not across four-membered rings, and their means are over the atoms. The mean bond length averages each kind of bond's median. The formation energy is from the elements' crystals and molecules, whose runs had their own cutoff and k-meshes, with no correction. The electrons' responses are plain r²SCAN's. The spectrum is of independent electrons on a finer mesh, with the empty bands raised by HSE06's shift. Tauc's line is fitted where α is 100,000 to 400,000 per cm. The index is at 1550 nm, from that spectrum alone. The index leaves out the defects' absorption, below the Tauc gap or under 0.25 eV in r²SCAN. A nearly gapless cell's index can be a fifth from the others'.", "check_against_measurements": {"summary": "Against measurements on chalcogenide films and glasses, this method's mean error, and its root-mean-square error in a change, were: density 3% low and 4% (32 cases, and 1 with no value); Young's modulus 14% low and 20% (32 cases); index 7% high and 11% (18 cases); dielectric constant κ 4% high and 24% (8 cases, and 2 with no value); Tauc gap 22% low and 29% (27 cases). Over amorphous materials of all sorts, they were 1% high and 2% for 50 bond lengths, and 1% high and 13% for 53 coordination numbers. Between like materials the Tauc gap did no better than predicting no change. There were too few cases to judge dielectric constant κ. No formation energy or thermal conductivity was compared.", "properties": {"density": {"bar": "met", "least_change_taken_as_resolved": "10%"}, "Young's modulus": {"bar": "missed, with an error in a change of 20%, against a bar of 13% and 44% for predicting no change", "least_change_taken_as_resolved": "22%"}, "refractive index": {"bar": "missed, with an error in a change of 11%, against a bar of 3.5% and 22% for predicting no change", "least_change_taken_as_resolved": "13%"}, "mean bond length": {"bar": "missed, with an error in a change of 2.7% among films, against a bar of 2% and 22% for predicting no change", "least_change_taken_as_resolved": "4%"}, "mean coordination number": {"bar": "missed, with an error in a change of 13% (15% among films), against a bar of 10% and 69% for predicting no change", "least_change_taken_as_resolved": "17%"}}, "failed": {"Tauc gap, between like materials": "an error in a change of 29%, against a bar of 9% and 24% for predicting no change"}}, "atoms_in_the_cell": {"Se": 68, "Si": 32}, "density_g_per_cm3": 3.276, "youngs_modulus_gpa": 13.71, "mean_coordination": 2.64, "mean_bond_length_angstrom": 2.294, "formation_energy_ev_per_atom": -0.362, "static_dielectric_constant": 6.358, "refractive_index": 2.099, "tauc_gap_ev": 2.578, "bulk_modulus_gpa": 10.003, "shear_modulus_gpa": 5.391, "electronic_dielectric_constant": 4.639, "hse06_gap_between_levels_at_gamma_ev": 1.743, "failures": [], "structure_from_the_learned_potential": {"cubic_cell_side_angstrom": 14.616, "positions_angstrom": {"Se": [[5.896, 11.669, 0.116], [11.75, 5.234, 9.619], [2.966, 11.269, 3.107], [1.907, 12.59, 8.905], [7.677, 2.442, 2.198], [11.346, 14.437, 3.463], [0.43, 11.342, 5.616], [13.191, 2.973, 3.401], [7.727, 13.105, 11.234], [3.521, 0.793, 10.946], [4.878, 4.444, 11.303], [11.301, 7.348, 13.702], [5.807, 5.709, 4.527], [13.088, 2.054, 9.209], [8.196, 5.15, 12.913], [5.703, 0.019, 8.387], [11.81, 8.556, 7.627], [13.382, 1.001, 0.383], [1.344, 11.328, 12.383], [4.318, 11.505, 6.321], [0.489, 9.166, 8.763], [8.689, 11.469, 2.852], [12.411, 10.266, 12.025], [1.017, 4.495, 10.169], [2.732, 8.249, 5.381], [13.744, 5.856, 1.528], [10.713, 11.641, 5.995], [3.146, 9.368, 0.01], [8.514, 13.964, 14.54], [5.729, 2.101, 5.479], [13.259, 4.026, 12.726], [3.853, 3.03, 2.693], [2.824, 8.885, 8.509], [8.713, 7.702, 10.392], [10.005, 10.796, 9.804], [1.905, 7.719, 3.202], [0.059, 13.069, 2.402], [1.586, 6.508, 13.318], [13.64, 4.895, 6.532], [5.387, 5.332, 0.413], [9.231, 10.313, 13.876], [7.818, 5.07, 7.861], [5.599, 14.227, 2.518], [4.245, 4.835, 7.809], [11.236, 13.969, 11.784], [9.934, 14.423, 8.489], [8.385, 7.22, 1.474], [6.192, 1.933, 13.359], [5.577, 8.638, 2.397], [11.357, 8.851, 2.297], [10.814, 5.52, 3.883], [13.098, 12.179, 8.714], [2.114, 3.168, 13.747], [10.682, 3.637, 0.592], [7.48, 11.575, 7.565], [0.314, 0.287, 11.68], [5.063, 11.185, 10.11], [6.314, 8.139, 7.266], [6.357, 8.372, 13.085], [8.381, 14.442, 5.339], [10.746, 2.907, 6.482], [11.665, 12.154, 0.51], [2.723, 14.597, 0.083], [0.459, 7.826, 11.693], [14.423, 9.318, 0.527], [9.644, 8.226, 6.688], [2.726, 4.425, 6.046], [6.714, 1.788, 9.537]], "Si": [[9.144, 12.995, 6.894], [14.452, 9.685, 12.901], [0.364, 11.279, 7.888], [6.567, 12.707, 9.314], [0.849, 4.548, 12.435], [6.145, 4.198, 13.205], [2.549, 10.546, 5.213], [12.634, 13.871, 1.657], [5.703, 1.774, 3.215], [7.134, 6.605, 14.288], [11.421, 10.774, 8.005], [12.395, 12.352, 12.951], [0.52, 14.086, 0.436], [13.413, 3.925, 10.475], [5.267, 2.199, 11.281], [8.251, 7.314, 8.329], [3.349, 9.185, 2.254], [2.165, 1.114, 12.759], [6.02, 5.934, 6.795], [12.108, 4.083, 5.039], [8.127, 11.794, 0.632], [3.544, 11.098, 8.429], [4.486, 3.856, 4.721], [12.241, 3.762, 7.934], [12.74, 7.748, 0.819], [11.924, 4.471, 2.142], [5.407, 9.438, 0.257], [9.808, 13.012, 10.278], [7.742, 0.19, 1.904], [0.008, 13.065, 13.026], [9.178, 13.674, 3.338], [9.987, 8.53, 0.523]]}}, "structure_relaxed_by_dft": {"cubic_cell_side_angstrom": 14.702, "positions_angstrom": {"Se": [[5.748, 11.609, 0.249], [12.053, 5.219, 9.093], [3.01, 11.118, 3.209], [1.984, 12.704, 8.98], [7.775, 2.352, 2.393], [11.561, 14.12, 3.543], [0.492, 11.389, 5.71], [11.797, 2.884, 2.714], [7.849, 13.238, 11.303], [3.805, 0.925, 11.167], [5.29, 4.585, 11.428], [11.309, 7.685, 13.682], [6.041, 5.761, 4.898], [13.452, 2.071, 8.643], [8.742, 5.543, 12.997], [5.76, 14.691, 8.463], [12.034, 8.605, 7.941], [13.603, 1.013, 0.505], [1.454, 11.377, 12.601], [4.381, 11.405, 6.427], [0.48, 9.362, 8.985], [8.65, 11.472, 2.817], [12.587, 10.472, 12.039], [1.12, 4.544, 10.121], [2.655, 8.183, 5.577], [13.261, 5.867, 1.485], [10.761, 11.523, 6.107], [3.093, 9.146, 0.12], [8.264, 14.035, 14.666], [5.833, 2.108, 5.692], [13.212, 3.73, 12.295], [4.08, 3.209, 2.876], [2.791, 8.975, 8.692], [8.776, 7.653, 10.888], [10.126, 10.9, 9.922], [1.869, 7.587, 3.383], [0.17, 13.006, 2.296], [1.144, 6.423, 13.451], [13.451, 4.578, 5.64], [5.907, 5.216, 0.485], [9.178, 10.569, 13.838], [7.936, 5.015, 8.276], [5.621, 14.314, 2.77], [4.367, 4.765, 8.081], [11.443, 14.147, 11.71], [10.037, 14.445, 8.479], [8.51, 7.599, 1.499], [6.851, 2.068, 13.287], [5.55, 8.468, 2.47], [11.415, 9.208, 2.21], [10.236, 5.789, 3.817], [13.207, 12.357, 8.719], [2.018, 3.268, 13.751], [9.86, 4.11, 0.219], [7.547, 11.595, 7.705], [0.533, 0.278, 11.706], [5.113, 11.299, 10.24], [6.456, 8.106, 7.718], [6.324, 8.405, 13.203], [8.521, 14.381, 5.347], [10.475, 2.906, 6.372], [11.677, 12.402, 0.354], [2.827, 0.091, 0.126], [0.45, 7.921, 11.735], [14.528, 9.311, 0.507], [9.797, 8.183, 7.201], [2.88, 4.479, 6.26], [6.866, 1.791, 9.485]], "Si": [[9.228, 12.954, 6.955], [14.558, 9.778, 12.964], [0.406, 11.416, 7.979], [6.642, 12.789, 9.41], [0.676, 4.487, 12.353], [6.627, 4.303, 13.239], [2.57, 10.48, 5.342], [12.831, 13.862, 1.636], [5.796, 1.783, 3.432], [7.323, 6.83, 14.451], [11.573, 10.836, 8.148], [12.584, 12.565, 12.949], [0.631, 14.18, 0.403], [13.619, 3.87, 10.057], [5.61, 2.299, 11.344], [8.354, 7.234, 8.775], [3.31, 9.007, 2.381], [2.295, 1.188, 12.873], [6.156, 5.918, 7.173], [11.452, 4.044, 4.655], [7.991, 11.855, 0.631], [3.587, 11.16, 8.551], [4.666, 3.927, 4.967], [12.349, 3.672, 7.427], [12.698, 7.952, 0.775], [11.178, 4.937, 1.898], [5.338, 9.358, 0.363], [9.929, 13.118, 10.339], [7.759, 0.108, 2.054], [0.148, 13.184, 13.084], [9.304, 13.631, 3.337], [10.045, 8.909, 0.428]]}}, "run_times": ["melt and quench on a learned NEP in LAMMPS, and an anneal on PET-MAD-S 1.6, 6 runs (100 atoms): 997 to 1,297 s each on 4 vCPUs (AMD EPYC).", "r²SCAN+rVV10 relaxation in VASP, 6 runs (100 atoms): 373 to 9,435 s each on 16 vCPUs (AMD EPYC, Intel Xeon).", "r²SCAN response to a field in VASP, 4 runs (100 atoms): 891 to 1,786 s each on 16 vCPUs (AMD EPYC, Intel Xeon).", "r²SCAN+rVV10 force constants in VASP, 4 runs (100 atoms): 722 to 1,185 s each on 16 vCPUs (AMD EPYC).", "r²SCAN+rVV10 elastic constants in VASP, 5 runs (100 atoms): 639 to 1,347 s each on 16 vCPUs (AMD EPYC, Intel Xeon).", "HSE06 levels in VASP, 4 runs (100 atoms): 128 to 251 s each on 16 vCPUs (AMD EPYC, Intel Xeon).", "r²SCAN optical spectrum in VASP, 4 runs (100 atoms): 441 to 1,116 s each on 16 vCPUs (AMD EPYC, Intel Xeon).", "r²SCAN+rVV10 elastic constants in VASP, with no result: 4,068 s on 16 vCPUs (AMD EPYC)."]}